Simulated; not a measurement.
{"formula": "ThRu", "space_group": "Cmcm", "property": "Mössbauer parameters", "of": {"nucleus": "99Ru"}, "method": {"name": "r²SCAN", "program": "dft", "known_error": "In our tests its isomer shifts missed 11 measured ones by 0.06 mm/s on average, of a range of 1.9."}, "notes": ["The parameters are for atoms at rest. Velocities are for the γ ray of 89.4 keV. The coupling is eQVzz, for the excited level's tabulated quadrupole moment Q of +231 mb (Stone, IAEA, INDC(NDS)-0833, 2021).", "The isomer shift is against Ru metal, from the density at the nucleus by a straight line that is fitted to the measured shifts of 11 sites. Four of those are complex ions, which we calculated in salts of our own choice. We haven't compared this nucleus's calculated couplings with measured ones.", "Spin–orbit coupling is left out, which can move the gradients at and beside Th. In our tests it moved some heavy elements' by next to nothing, and Bi's in Bi₂Se₃ by over half."], "structure": {"cell": {"a": 3.852, "b": 11.773, "c": 3.936}, "sites": [["Th", "4c", 0, 0.136, 0.25], ["Ru", "4c", 0, 0.4073, 0.25]], "relaxed_in": "r²SCAN", "starting_structure": "a calculated one from the Materials Project"}, "values": {"sites": {"Ru": {"isomer_shift_mm_per_s": -0.05, "quadrupole_coupling_mm_per_s": -0.65, "Vzz_1e21_V_per_m2": -8.38, "asymmetry": 0.4, "Vzz_axis": "along b"}}}, "ground_state": {"method": "r²SCAN", "program": "dft", "energy_above_hull_meV_per_atom": 0, "magnetic_order": "none"}, "notes_on_the_results": {"notes": ["By Löwdin's projections, Ru's d orbitals hold 7.50 electrons, and dxy + dx²−y² − (dxz + dyz)/2 − dz² is +0.07, with z along the axis of Vzz. These counts move charge from anions to cations, so they compare only between sites with like neighbours, and to about 0.03 electron. A positive imbalance makes Vzz more positive, but uneven p orbitals, which aren't counted, often outweigh it."]}, "run_times": {"this_property": ["r²SCAN single point with electric field gradients, 2 runs (4 atoms): 12 s (4,500 k-points) and 18 s (11,172 k-points) on 16 vCPUs (AMD EPYC).", "r²SCAN single point (4 atoms, 2,304 k-points): 29 s on 4 vCPUs (AMD EPYC).", "Together these used 9.9 vCPU-minutes."]}}